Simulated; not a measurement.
{"formula": "SrCu2Al2", "space_group": "I4/mmm", "property": "relaxed structure and formation energy", "method": {"name": "r²SCAN", "program": "dft", "known_error": "On alloys and other crystals with few anions or none in our tests, it missed measured formation enthalpies by 0.05 eV per atom and volumes by 1.5% on average. Its competing phases and elements may have used any of our builds. Put on one zero, their energies agreed within 0.13 meV per atom in nine of ten, but about one magnetic run in fifty ended in another state."}, "notes": ["A learned potential took the relaxation's first steps, and DFT finished it. No distortion of lower symmetry was looked for, except any that an order of spins or orbitals brings, so the crystal may be unstable against one.", "The hull is built from a list of measured and predicted phases of these elements, in the same method. Most of those were relaxed by a learned potential and then loosely by DFT, which in a few left the potential's cell as it was.", "In our tests the cohesive energies of 22 transition metals missed by 0.4 eV per atom on average, and a compound carries its elements' errors in proportion.", "The states at the Fermi level are averaged over about 0.1 eV.", "The formation energy is relative to fcc Sr (ferromagnetic in r²SCAN, unlike the real metal; the moments lower that metal by about 8 meV per Sr atom), fcc Cu and fcc Al."], "caution": "Some of these results are doubtful; see the notes after them.", "values": {"formation_energy_eV_per_atom": -0.243, "energy_above_hull_meV_per_atom": 69, "cohesive_energy_eV_per_atom": 3.6, "band_gap_eV": 0.0, "states_at_fermi_level_per_eV_per_atom": 0.49, "unenhanced_sommerfeld_coefficient_mJ_per_K2_per_mol_of_atoms": 1.16, "density_g_per_cm3": 4.67, "volume_Å3_per_atom": 19.12, "magnetic_order": "none", "dimensions_of_bonding": 3, "is_polar": false, "nearest_neighbours_Å": {"Cu–Al": 2.51, "Sr–Cu": 3.24}, "neighbours": {"Sr": "8 Cu at 3.24 Å and 8 Al at 3.44 Å", "Cu": "4 Al at 2.51 Å, 1 Cu at 2.69 Å and 4 Sr at 3.24 Å", "Al": "4 Cu at 2.51 Å, 4 Al at 2.95 Å and 4 Sr at 3.44 Å [distorted cuboctahedron]"}, "lowest_mixture_of_other_formulas": [{"formula": "SrCuAl2", "space_group": "Cmcm", "share_of_atoms": 0.4, "formation_energy_eV_per_atom": -0.327, "structure_is_by_analogy": true}, {"formula": "SrCu2Al", "space_group": "R-3m", "share_of_atoms": 0.32, "formation_energy_eV_per_atom": -0.258, "structure_is_by_analogy": true}, {"formula": "SrCu7Al6", "space_group": "Cmcm", "share_of_atoms": 0.28, "formation_energy_eV_per_atom": -0.351, "structure_is_by_analogy": true}], "energy_above_that_mixture_meV_per_atom": 69}, "structure": {"cell": {"a": 4.178, "c": 10.954}, "sites": [["Sr", "2a", 0, 0, 0], ["Cu", "4e", 0, 0, 0.3774], ["Al", "4d", 0, 0.5, 0.25]], "relaxed_in": "r²SCAN", "before_relaxation": {"source": "a calculated one from the Open Quantum Materials Database", "space_group": "I4/mmm", "cell": {"a": 4.214, "c": 11.008}, "sites": [["Sr", "2a", 0, 0, 0], ["Cu", "4e", 0, 0, 0.3774], ["Al", "4d", 0, 0.5, 0.25]]}}, "notes_on_the_results": {"notes": ["Learned potentials relaxed some other structures of this formula and put them higher, and DFT didn't calculate them, so one may still be lower. The nearest is in space group P4/nmm, and is estimated to lie about 10 meV per atom higher.", "The relaxed crystal is itself among the listed phases, one from OQMD.", "No lower state came from starting with parallel or opposed spins."]}, "run_times": {"relaxation_and_ground_state": ["The learned potential PET-MAD, first guess at the structure, which DFT may not use (5 atoms): 11 s on 4 vCPUs (AMD EPYC).", "r²SCAN single point, 12 runs: from 5 s (5 atoms, 400 k-points, light settings) to 17 s (10 atoms, 200 k-points, spin-polarised, light settings) on 4 vCPUs (AMD EPYC), summing to 1.8 min.", "r²SCAN relaxation, 2 runs (5 atoms): 8 s (400 k-points, 5 steps) and 11 s (864 k-points, 4 steps) on 4 vCPUs (AMD EPYC).", "r²SCAN single point with band energies (5 atoms, 512 k-points, bands at 187 k-points): 15 s on 4 vCPUs (AMD EPYC).", "Together these used 10 vCPU-minutes."]}}